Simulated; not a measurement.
{"formula": "Mg3Cu8Ga", "space_group": "R3m", "property": "optical response and colour of a metal", "method": {"name": "r²SCAN", "program": "dft", "known_error": "In our tests on 21 metals, its reflectance near 633 nm missed the measured one by 4 percentage points in the median, but by 19 to 28 in copper, TiN and AuAl₂, and in an earlier test by 38 in VN."}, "notes": ["The spectrum is that of independent particles, without local fields or spin–orbit coupling. The free electrons' damping isn't calculated, but taken as 0.1 eV. The transitions between bands are smeared by 0.1 eV, and their lifetimes, which would smooth peaks and dips, are left out.", "A reflectance is a flat surface's at normal incidence, and the colour is that of its mirror reflection in daylight. They and ε are means over polarisations. The film is free-standing and has that mean ε, and the sunlight is AM1.5G. The sphere is far smaller than the wavelength, and a value for a range is a mean over photon energy. The dip is the lowest clear local minimum from 390 to 750 nm, and its place is only rough.", "r²SCAN puts the filled d bands of Cu too high, so any transitions from them begin too low, in a true metal by some tenths of an eV.", "The lowest plasmon is taken as the first energy at which ε₁ rises through zero with an ε₂ under 2, or under 5 if that zero is sharp. The strongest peak of energy loss can lie far higher. Over 8 eV ε₁ often grazes zero, so the plasmon can be many eV wide, and another zero could have counted. Its energy hasn't been tested against measurement."], "structure": {"cell": {"a": 4.878, "c": 23.977}, "sites": [["Mg", "3a", 0, 0, 0], ["Mg", "3a", 0, 0, 0.1266], ["Mg", "3a", 0, 0, 0.5042], ["Cu", "3a", 0, 0, 0.3143], ["Cu", "3a", 0, 0, 0.8144], ["Cu", "9b", 0.1669, 0.8331, 0.3973], ["Cu", "9b", 0.1666, 0.8334, 0.898], ["Ga", "3a", 0, 0, 0.6275]], "relaxed_in": "r²SCAN", "starting_structure": "a calculated one from the Alexandria database"}, "values": {"unscreened_plasma_energy_of_free_electrons_eV": 6.07, "least_unscreened_plasma_energy_over_polarisations_eV": 5.8, "polarisation_of_plasmon_and_onset": "along c", "lowest_plasmon_eV": 11.98, "interband_onset_eV": null, "reflectance_percent": {"450 nm": 63, "550 nm": 71, "633 nm": 69, "650 nm": 68}, "permittivity_at_633_nm": {"ε1": -13, "ε2": 17}, "dip_in_reflectance": {"wavelength_nm": 670, "reflectance_percent": 68}, "interband_ε2": {"0.5 eV": 154, "0.75 eV": 47, "1 eV": 17, "1.25 eV": 9.5, "1.5 eV": 7.7, "2 eV": 15, "3 eV": 8.1, "5 eV": 4.9}, "plasmonic_quality_−ε1/ε2_at_633_nm": 0.8, "colour_CIELAB": {"L*": 87, "a*": -1, "b*": 6, "C*": 6}, "sunlight_absorbed_by_an_opaque_piece_percent": 22, "daylight_through_a_10_nm_film_percent": 29, "width_of_hyperbolic_range_eV": 0.0, "absorption_of_a_small_sphere_in_water_um2_per_um3": {"400 to 700 nm": 20, "700 to 1350 nm": 3.1}, "mean_interband_ε2_from_800_to_2500_nm": 34}, "ground_state": {"method": "r²SCAN", "program": "dft", "energy_above_hull_meV_per_atom": 46, "magnetic_order": "none"}, "notes_on_the_results": {"notes": ["The free electrons' plasma energy is 6.07 eV (5.8 across c and 6.6 along c). The plasmon is given for light polarised along c, where the crystal conducts best. With the transitions between bands, the lowest plasmon lies at 11.98 eV, where that polarisation's ε₁ rises through zero and ε₂, with the free electrons' part, is 1.2.", "Up to 8 eV, the mean ε₂ of the transitions between bands has a local peak of 16 at 1.9 eV. For light polarised along c, the ε₂ of the transitions between bands is already over 1 at 0.3 eV, the lowest energy that is looked at, so no onset is given. A clear window, in which it stays under 1 just above the plasmon, is looked for only where the plasmon lies under 5 eV.", "The absorption of a small sphere of it in water has no strong, clear peak between 0.5 and 5 eV, but rises to 109 μm² per μm³ by 5 eV. The sphere's plasmon needs ε₁ near −3.5 and a small ε₂."]}, "run_times": {"this_property": ["r²SCAN single point with independent-particle optics (12 atoms, 392 k-points, 151 bands, k·p interpolation between the k-points): 1.8 min on 4 vCPUs (AMD EPYC)."]}}